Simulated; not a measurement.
{"formula": "CsGaBr4", "space_group": "Pnma", "property": "infrared spectrum", "method": {"name": "r²SCAN+rVV10, from the harmonic vibrations at Γ and the Born charges, with the response to a field in r²SCAN", "program": "dft", "known_error": "In our tests of r²SCAN on 200 measured infrared and Raman lines of 41 crystals, half of the frequencies were within 1.6% and nine in ten within 7%, soft ones worst, but no intensity was compared with a measurement."}, "notes": ["By symmetry, the optical modes are 11Ag + 7B1g + 11B2g + 7B3g, seen in Raman spectra alone; 10B1u + 6B2u + 10B3u, seen in infrared spectra alone; and 7Au, seen in neither.", "Only a few kinds of bond are examined in naming a mode's motion, so it may also stretch others.", "The lines are at their harmonic, transverse frequencies, and a negative one is imaginary. Stability away from Γ wasn't calculated. Intensities are areas, averaged over directions and for a mole of the formula as it's written. A relative one has the largest as 100, and is null where symmetry forbids the line. Brackets give the direction of the field that is absorbed. Only the main shares of the kinetic energy are given.", "The remaining notes are on the crystal's structure and ground state.", "The gap of a halide in r²SCAN+rVV10 is typically 25 to 35% too narrow, by our tests."], "caution": "Some of these results are doubtful; see the notes after them.", "structure": {"cell": {"a": 12.1, "b": 7.414, "c": 9.825}, "sites": [["Cs", "4c", 0.1807, 0.25, 0.1742], ["Ga", "4c", 0.0731, 0.25, 0.6922], ["Br", "4c", 0.2302, 0.25, 0.5551], ["Br", "4c", 0.4088, 0.25, 0.9302], ["Br", "8d", 0.0824, -0.0018, 0.8352]], "relaxed_in": "r²SCAN+rVV10", "starting_structure": "a calculated one from the Materials Project"}, "values": {"infrared_active_lines": 26, "strongest_line_cm-1": 265, "its_intensity_km_per_mol": 126, "total_intensity_km_per_mol": 452, "highest_polar_longitudinal_frequency_cm-1": 301, "lines": [{"frequency_cm-1": -13, "symmetry": "B2u (∥ b)", "relative_intensity": 4, "raman_active": false, "kinetic_energy": "Br 80%, Cs 19%", "motion": "turns GaBr₄ groups"}, {"frequency_cm-1": 9, "symmetry": "B3u (∥ a)", "relative_intensity": 2, "raman_active": false, "kinetic_energy": "Br 87%", "motion": "turns GaBr₄ groups"}, {"frequency_cm-1": 10, "symmetry": "B3g", "relative_intensity": null, "raman_active": true, "kinetic_energy": "Br 62%, Cs 33%"}, {"frequency_cm-1": 13, "symmetry": "B1g", "relative_intensity": null, "raman_active": true, "kinetic_energy": "Br 69%, Cs 29%", "motion": "turns GaBr₄ groups"}, {"frequency_cm-1": 14, "symmetry": "Ag", "relative_intensity": null, "raman_active": true, "kinetic_energy": "Br 87%", "motion": "turns GaBr₄ groups"}, {"frequency_cm-1": 14, "symmetry": "Au", "relative_intensity": null, "raman_active": false, "kinetic_energy": "Br 62%, Cs 38%"}, {"frequency_cm-1": 17, "symmetry": "B1u (∥ c)", "relative_intensity": 3, "raman_active": false, "kinetic_energy": "Br 78%, Cs 17%", "motion": "turns GaBr₄ groups"}, {"frequency_cm-1": 24, "symmetry": "B2g", "relative_intensity": null, "raman_active": true, "kinetic_energy": "Br 58%, Cs 31%"}, {"frequency_cm-1": 26, "symmetry": "B1g", "relative_intensity": null, "raman_active": true, "kinetic_energy": "Br 80%"}, {"frequency_cm-1": 27, "symmetry": "Au", "relative_intensity": null, "raman_active": false, "kinetic_energy": "Br 79%, Cs 19%", "motion": "turns GaBr₄ groups"}, {"frequency_cm-1": 31, "symmetry": "Au", "relative_intensity": null, "raman_active": false, "kinetic_energy": "Br 88%", "motion": "shifts GaBr₄ groups"}, {"frequency_cm-1": 32, "symmetry": "B3g", "relative_intensity": null, "raman_active": true, "kinetic_energy": "Br 87%"}, {"frequency_cm-1": 32, "symmetry": "Ag", "relative_intensity": null, "raman_active": true, "kinetic_energy": "Cs 57%, Br 35%"}, {"frequency_cm-1": 34, "symmetry": "B2g", "relative_intensity": null, "raman_active": true, "kinetic_energy": "Br 79%, Cs 16%"}, {"frequency_cm-1": 34, "symmetry": "B3g", "relative_intensity": null, "raman_active": true, "kinetic_energy": "Br 49%, Cs 47%"}, {"frequency_cm-1": 38, "symmetry": "B2u (∥ b)", "relative_intensity": 3, "raman_active": false, "kinetic_energy": "Br 85%", "motion": "turns GaBr₄ groups"}, {"frequency_cm-1": 40, "symmetry": "Ag", "relative_intensity": null, "raman_active": true, "kinetic_energy": "Cs 52%, Br 44%"}, {"frequency_cm-1": 41, "symmetry": "B3u (∥ a)", "relative_intensity": 0, "raman_active": false, "kinetic_energy": "Cs 46%, Br 44%"}, {"frequency_cm-1": 41, "symmetry": "B3u (∥ a)", "relative_intensity": 0, "raman_active": false, "kinetic_energy": "Cs 47%, Br 46%"}, {"frequency_cm-1": 42, "symmetry": "Au", "relative_intensity": null, "raman_active": false, "kinetic_energy": "Br 62%, Cs 36%"}, {"frequency_cm-1": 43, "symmetry": "B1g", "relative_intensity": null, "raman_active": true, "kinetic_energy": "Br 64%, Cs 35%", "motion": "turns GaBr₄ groups"}, {"frequency_cm-1": 45, "symmetry": "Ag", "relative_intensity": null, "raman_active": true, "kinetic_energy": "Br 51%, Cs 34%", "motion": "shifts GaBr₄ groups"}, {"frequency_cm-1": 45, "symmetry": "B3g", "relative_intensity": null, "raman_active": true, "kinetic_energy": "Br 88%", "motion": "turns GaBr₄ groups"}, {"frequency_cm-1": 46, "symmetry": "B1g", "relative_intensity": null, "raman_active": true, "kinetic_energy": "Br 70%, Cs 25%"}, {"frequency_cm-1": 48, "symmetry": "B2g", "relative_intensity": null, "raman_active": true, "kinetic_energy": "Cs 46%, Br 44%"}, {"frequency_cm-1": 48, "symmetry": "B1u (∥ c)", "relative_intensity": 8, "raman_active": false, "kinetic_energy": "Cs 49%, Br 43%"}, {"frequency_cm-1": 51, "symmetry": "B2u (∥ b)", "relative_intensity": 8, "raman_active": false, "kinetic_energy": "Br 56%, Cs 41%"}, {"frequency_cm-1": 54, "symmetry": "B2g", "relative_intensity": null, "raman_active": true, "kinetic_energy": "Br 73%, Cs 20%", "motion": "shifts GaBr₄ groups"}, {"frequency_cm-1": 55, "symmetry": "B1u (∥ c)", "relative_intensity": 0, "raman_active": false, "kinetic_energy": "Cs 82%"}, {"frequency_cm-1": 56, "symmetry": "B1u (∥ c)", "relative_intensity": 2, "raman_active": false, "kinetic_energy": "Br 77%"}, {"frequency_cm-1": 63, "symmetry": "B2g", "relative_intensity": null, "raman_active": true, "kinetic_energy": "Cs 62%, Br 35%"}, {"frequency_cm-1": 68, "symmetry": "B3u (∥ a)", "relative_intensity": 12, "raman_active": false, "kinetic_energy": "Cs 64%, Br 28%"}, {"frequency_cm-1": 71, "symmetry": "Ag", "relative_intensity": null, "raman_active": true, "kinetic_energy": "Br 52%, Cs 33%, Ga 15%"}, {"frequency_cm-1": 72, "symmetry": "B1u (∥ c)", "relative_intensity": 0, "raman_active": false, "kinetic_energy": "Br 91%", "motion": "bends GaBr₄ groups"}, {"frequency_cm-1": 74, "symmetry": "B2u (∥ b)", "relative_intensity": 0, "raman_active": false, "kinetic_energy": "Br 100%", "motion": "bends GaBr₄ groups"}, {"frequency_cm-1": 75, "symmetry": "Ag", "relative_intensity": null, "raman_active": true, "kinetic_energy": "Br 91%", "motion": "bends GaBr₄ groups"}, {"frequency_cm-1": 75, "symmetry": "B3u (∥ a)", "relative_intensity": 0, "raman_active": false, "kinetic_energy": "Br 98%", "motion": "bends GaBr₄ groups"}, {"frequency_cm-1": 76, "symmetry": "B2g", "relative_intensity": null, "raman_active": true, "kinetic_energy": "Br 73%, Cs 20%", "motion": "bends GaBr₄ groups"}, {"frequency_cm-1": 77, "symmetry": "B3g", "relative_intensity": null, "raman_active": true, "kinetic_energy": "Br 95%", "motion": "bends GaBr₄ groups"}, {"frequency_cm-1": 80, "symmetry": "B1g", "relative_intensity": null, "raman_active": true, "kinetic_energy": "Br 98%", "motion": "bends GaBr₄ groups"}, {"frequency_cm-1": 81, "symmetry": "Au", "relative_intensity": null, "raman_active": false, "kinetic_energy": "Br 93%", "motion": "bends GaBr₄ groups"}, {"frequency_cm-1": 92, "symmetry": "Au", "relative_intensity": null, "raman_active": false, "kinetic_energy": "Br 75%, Ga 25%", "motion": "bends GaBr₄ groups"}, {"frequency_cm-1": 96, "symmetry": "B2u (∥ b)", "relative_intensity": 5, "raman_active": false, "kinetic_energy": "Br 77%, Ga 23%", "motion": "bends GaBr₄ groups"}, {"frequency_cm-1": 98, "symmetry": "B1g", "relative_intensity": null, "raman_active": true, "kinetic_energy": "Br 77%, Ga 22%", "motion": "bends GaBr₄ groups"}, {"frequency_cm-1": 99, "symmetry": "Ag", "relative_intensity": null, "raman_active": true, "kinetic_energy": "Br 83%, Ga 16%", "motion": "bends GaBr₄ groups"}, {"frequency_cm-1": 101, "symmetry": "B3g", "relative_intensity": null, "raman_active": true, "kinetic_energy": "Br 78%, Ga 21%", "motion": "bends GaBr₄ groups"}, {"frequency_cm-1": 101, "symmetry": "B1u (∥ c)", "relative_intensity": 5, "raman_active": false, "kinetic_energy": "Br 80%, Ga 19%", "motion": "bends GaBr₄ groups"}, {"frequency_cm-1": 103, "symmetry": "B3u (∥ a)", "relative_intensity": 0, "raman_active": false, "kinetic_energy": "Br 76%, Ga 24%", "motion": "bends GaBr₄ groups"}, {"frequency_cm-1": 107, "symmetry": "B2g", "relative_intensity": null, "raman_active": true, "kinetic_energy": "Br 78%, Ga 19%", "motion": "bends GaBr₄ groups"}, {"frequency_cm-1": 107, "symmetry": "Ag", "relative_intensity": null, "raman_active": true, "kinetic_energy": "Br 77%, Ga 19%", "motion": "bends GaBr₄ groups"}, {"frequency_cm-1": 108, "symmetry": "B3u (∥ a)", "relative_intensity": 9, "raman_active": false, "kinetic_energy": "Br 78%, Ga 18%", "motion": "bends GaBr₄ groups"}, {"frequency_cm-1": 109, "symmetry": "B1u (∥ c)", "relative_intensity": 1, "raman_active": false, "kinetic_energy": "Br 78%, Ga 16%", "motion": "bends GaBr₄ groups"}, {"frequency_cm-1": 109, "symmetry": "B2g", "relative_intensity": null, "raman_active": true, "kinetic_energy": "Br 83%, Ga 16%", "motion": "bends GaBr₄ groups"}, {"frequency_cm-1": 209, "symmetry": "B3u (∥ a)", "relative_intensity": 0, "raman_active": false, "kinetic_energy": "Br 100%", "motion": "stretches Ga–Br symmetrically"}, {"frequency_cm-1": 210, "symmetry": "B2g", "relative_intensity": null, "raman_active": true, "kinetic_energy": "Br 100%", "motion": "stretches Ga–Br symmetrically"}, {"frequency_cm-1": 213, "symmetry": "Ag", "relative_intensity": null, "raman_active": true, "kinetic_energy": "Br 100%", "motion": "stretches Ga–Br symmetrically"}, {"frequency_cm-1": 214, "symmetry": "B1u (∥ c)", "relative_intensity": 0, "raman_active": false, "kinetic_energy": "Br 100%", "motion": "stretches Ga–Br symmetrically"}, {"frequency_cm-1": 264, "symmetry": "Au", "relative_intensity": null, "raman_active": false, "kinetic_energy": "Ga 59%, Br 41%", "motion": "stretches Ga–Br antisymmetrically"}, {"frequency_cm-1": 265, "symmetry": "B2u (∥ b)", "relative_intensity": 100, "raman_active": false, "kinetic_energy": "Ga 60%, Br 40%", "motion": "stretches Ga–Br antisymmetrically"}, {"frequency_cm-1": 269, "symmetry": "B1g", "relative_intensity": null, "raman_active": true, "kinetic_energy": "Ga 59%, Br 41%", "motion": "stretches Ga–Br antisymmetrically"}, {"frequency_cm-1": 271, "symmetry": "B3g", "relative_intensity": null, "raman_active": true, "kinetic_energy": "Ga 60%, Br 40%", "motion": "stretches Ga–Br antisymmetrically"}, {"frequency_cm-1": 272, "symmetry": "B1u (∥ c)", "relative_intensity": 93, "raman_active": false, "kinetic_energy": "Ga 60%, Br 40%", "motion": "stretches Ga–Br antisymmetrically"}, {"frequency_cm-1": 273, "symmetry": "Ag", "relative_intensity": null, "raman_active": true, "kinetic_energy": "Ga 59%, Br 41%", "motion": "stretches Ga–Br antisymmetrically"}, {"frequency_cm-1": 279, "symmetry": "B3u (∥ a)", "relative_intensity": 10, "raman_active": false, "kinetic_energy": "Ga 58%, Br 42%", "motion": "stretches Ga–Br antisymmetrically"}, {"frequency_cm-1": 283, "symmetry": "Ag", "relative_intensity": null, "raman_active": true, "kinetic_energy": "Ga 60%, Br 40%", "motion": "stretches Ga–Br antisymmetrically"}, {"frequency_cm-1": 285, "symmetry": "B3u (∥ a)", "relative_intensity": 86, "raman_active": false, "kinetic_energy": "Ga 60%, Br 39%", "motion": "stretches Ga–Br antisymmetrically"}, {"frequency_cm-1": 286, "symmetry": "B2g", "relative_intensity": null, "raman_active": true, "kinetic_energy": "Ga 62%, Br 38%", "motion": "stretches Ga–Br antisymmetrically"}, {"frequency_cm-1": 290, "symmetry": "B2g", "relative_intensity": null, "raman_active": true, "kinetic_energy": "Ga 60%, Br 40%", "motion": "stretches Ga–Br antisymmetrically"}, {"frequency_cm-1": 295, "symmetry": "B1u (∥ c)", "relative_intensity": 5, "raman_active": false, "kinetic_energy": "Ga 62%, Br 38%", "motion": "stretches Ga–Br antisymmetrically"}]}, "ground_state": {"method": "r²SCAN+rVV10", "program": "dft", "energy_above_hull_meV_per_atom": 10, "magnetic_order": "none"}, "notes_on_the_results": {"notes": ["The second strongest line, at 272 cm⁻¹, is 93% as strong as the strongest, so a small error could make them change places.", "The Born charges, as means over directions and each element's atoms, are 1.36 for Cs, 2.42 for Ga and −0.94 for Br. A line's dipole needn't follow from the mean Born charges, since their principal values run from −1.70 to −0.53 for Br.", "The lowest vibration at Γ, at 13i cm⁻¹, is too near zero to tell whether the crystal would distort.", "The remaining notes are on the crystal's structure and ground state.", "The crystal lies 10 meV per atom above another structure of this formula, one built by analogy with a form of CsFeI₄, in space group P2_1/c."]}, "run_times": {"this_property": ["r²SCAN+rVV10 finite-difference Γ-point phonons with their ground state (24 atoms, 12 k-points): 70 s on 16 vCPUs (AMD EPYC).", "r²SCAN DFPT permittivity and Born charges with their ground state (24 atoms, 12 k-points, further k-points of its own for the field's response): 63 s on 16 vCPUs (AMD EPYC).", "Together these used 35 vCPU-minutes."]}}